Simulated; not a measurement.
{"formula": "K2PtCl4", "space_group": "P4/mmm", "property": "barrier to an ion's migration", "of": {"ion": "K", "charge": 1, "mechanism": "interstitial", "path": "the easiest that leads in all three directions"}, "method": {"name": "r²SCAN+rVV10 in a supercell, on paths from nudged elastic bands in the learned potential PET-MAD", "program": "The DFT code, with UPET 0.3.1 and ASE 3.30 for the paths", "known_error": "For insulators' own interstitials we have compared only four barriers with measurements, and plain r²SCAN was 0.2 to 0.4 eV too low for F in three fluorites, and 0.06 for Ag in AgBr."}, "notes": ["The barrier is the least energy, above the lowest form of one isolated interstitial, at which the hops that were found join into one network in three directions. The energy to make the interstitial, its binding to other defects, and zero-point motion are left out.", "The supercell has 56 atoms and repeats every 12.7 Å, with the crystal's lattice held. The interstitial is made by adding K⁺, against a uniform background charge, so no polaron goes with it.", "The potential's own figures, the hops' lengths, the neighbours at the saddle and the size corrections come from structures that the learned potential PET-MAD relaxed and DFT didn't. The potential was trained on r²SCAN, and has no notion of charge.", "Each energy has its own size correction, for the strain between the defect and its periodic copies, which the potential finds in a cell of 224 atoms.", "The search follows a limited number of forms and hops, and can miss a lower path.", "Fixed settings of the search for hops, unless a run says otherwise: BFGS relaxes the defect's forms to 0.015 eV/Å or for 150 steps, whichever comes first. Each hop is first relaxed halfway along, in up to 5 of the roomiest ways past the atoms in between. Only hops that may bear on a barrier, and a few more, get a band, by one of those ways. Another way gets one only if its middle lies below that band's top, so a lower way can be missed. A band starts with 5 to 9 images between its ends, and has springs of 1 eV/Å² and the improved tangent. FIRE moves it to 0.3 eV/Å or for 25 steps, and then, with its top image climbing and looser limits for the others, to 0.04 eV/Å or for 80 steps. A band that passes a resting place is split there. A top image that hasn't settled is then moved on its own, by BFGS. A hop is given up if its ends relax to other places, if over 0.12 eV/Å is left on its top image, or if an atom jumps over 2.2 Å between images. In a larger cell BFGS relaxes each form and saddle to 0.01 eV/Å or for 110 steps, with a saddle kept from moving along its unstable mode, or along its band if none is found. It counts as lost there if its fastest atom's distance to one of its 4 nearest neighbours changes by over 0.3 Å. Any band still running 120 minutes into the search is stopped, and so is any relaxation at 180 minutes.", "Fixed settings of the denser bands in PET-MAD: up to 12 hops that still have no saddle, and may decide the easiest path or the barrier that was asked for, get such bands from two starts, and keep the lower. Those have 7 to 35 images between their ends, whatever number the run has set, and springs of 5 eV/Å². FIRE moves them whole for up to 250 steps, and only then do their top images climb, by BFGS. They are given up 220 minutes into the search, and in this potential the search's other two limits on time are 180 minutes longer than usual.", "Fixed settings of DFT's correction of a hop: it takes up to 10 quasi-Newton steps, which start from the potential's force constants and move no atom over 0.2 Å. They end once the next is predicted to change the energy by under 0.02 eV, or 0.06 after the last that is allowed, and that change is added. A saddle whose first forces reach 0.15 eV/Å (rms) is also tested by a step off it, if any step is left.", "The values leave out spin–orbit coupling.", "The remaining notes are on the crystal's structure and ground state.", "In our tests on compounds of Rh, Ir, Pd, Pt or Au with oxygen or a halogen, the gap in r²SCAN+rVV10 was typically 30 to 50% narrower than HSE06's, which may itself be too wide.", "With spin–orbit coupling a gap in r²SCAN+rVV10 is usually too narrow, so it needn't be nearer the real one than the gap without."], "caution": "Some of these results are doubtful; see the notes after them.", "values": {"barrier_in_all_three_directions_eV": 0.77, "hops_calculated_in_DFT": [{"between": "two like interstitial sites", "length_Å": 4.04, "direction": "along c", "saddle_above_the_lowest_form_eV": 0.77}], "neighbours_of_the_moving_ion": {"at_the_limiting_saddle": "4 Cl at 2.78 Å and 8 K at 4.17 to 4.20 Å", "nearest_other_atom_there": "Cl at 4.67 Å", "nearest_Cl_there_had_they_not_moved": "2.61 Å"}, "size_correction_in_the_barrier_eV": 0.0, "by_the_learned_potential_alone": {"barrier_in_all_three_directions_eV": 0.87, "energies_along_the_limiting_hop_without_size_correction_eV": [0.0, 0.13, 0.4, 0.72, 0.87, 0.75, 0.43, 0.14, 0.0], "limiting_hop_bows_by_Å": 0.0}}, "structure": {"cell": {"a": 6.958, "c": 4.045}, "sites": [["K", "2e", 0, 0.5, 0.5], ["Pt", "1a", 0, 0, 0], ["Cl", "4j", 0.2351, 0.2351, 0]], "relaxed_in": "r²SCAN+rVV10", "starting_structure": "a measured one from the Crystallography Open Database"}, "ground_state": {"method": "r²SCAN+rVV10", "program": "dft", "energy_above_hull_meV_per_atom": 16, "magnetic_order": "none"}, "notes_on_the_results": {"notes": ["As the potential relaxes it, without DFT, the interstitial is at (0.50, 0.50, 0.50), with 8 Cl at 3.23 Å and 4 K at 3.75 Å.", "For the interstitial and the saddle, DFT's energy is that of a structure which the potential relaxed and DFT didn't, since DFT's forces on it were already small. The path also needs 1 other kind of hop, with a lower saddle, which this calculation left to the potential.", "On the potential's interstitial and saddle, r²SCAN+rVV10 found forces of 0.06 eV/Å (rms), for which the change from relaxing, under 0.02 eV, was only estimated.", "Of 2 candidate hops, the potential has a finished band for each. With no correction for the cell's size, it has the limiting hop's top at 0.87 eV. The lowest hop that this calculation left to the potential is one in which 2 atoms move, but not in step, by 3.48 and 3.47 Å, with its top at 0.56 eV.", "The easiest path, which crosses the crystal in the ab plane, takes 0.51 eV, by a calculation that rests partly on structures which only the potential relaxed.", "To the potential this lattice is squeezed, with a mean pressure of 0.5 GPa, which can shift its own values.", "In the supercell the potential has 0.56 eV for the saddle that limits its own easiest path, and on the same structures, with no atom moved, a second potential, PET-OMat, has 0.46 eV."]}, "run_times": {"this_property": ["The learned potential PET-MAD, relaxations and nudged elastic bands for an interstitial's hops, then single points of the smaller cell in PET-OMat (57 atoms, at least 2 paths, minima and saddles relaxed again with 225 atoms): 99 s on 16 vCPUs (AMD EPYC).", "The learned potential PET-MAD, finite-difference Hessian to precondition DFT's steps, 2 runs (57 atoms): 49 to 57 s each on 4 vCPUs (AMD EPYC).", "r²SCAN+rVV10 single point, 2 runs (57 atoms, 1 k-point, charged cell): 27 to 33 s each on 4 vCPUs.", "Together these used 37 vCPU-minutes."]}}